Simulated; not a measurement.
{"step": "HfCpCl3* → HfCl3* + (Cp)*", "abbreviations": {"Cp": "cyclopentadienyl, C5H5"}, "face": "HfN(100)", "about": "Part of a network of reactions for the thermal atomic layer deposition of HfN on itself. The slab was cut from the crystal at rev-vdW-DF2's lattice (a = 4.529 Å), and is 6.9 Å thick, with its lowest 50% of atoms held and Hf and N outermost. In rev-vdW-DF2 it had the lowest surface energy of 6 endings with the film's own formula, of 6 low-index faces that aren't polar, each in its smallest cell. In rev-vdW-DF2's tests of this slab with Cl, CO and an adatom, a finer k-mesh than the energies' moved an energy of adsorption by up to 0.02 eV (1.1%), a wider cell (where the site was the same) by 0.01 eV (0.6%), and more held layers by 0.07 eV (3.0%), where the percentages are of those energies' mean size. Its low work function can bring the program's warning of density in the vacuum, but 7.5 Å more vacuum moved the energies of NH₃, NH₂ and Br by at most 0.001 eV (0.1% of their binding). Vibrations are taken on a rigid slab, so by the reduced mass the stretch of a bond to one of its N, other than H's, can be a quarter or more too low.", "method": "Plane-wave PAW DFT in our DFT code. rev-vdW-DF2 made the structures and vibrations, from starts that learned potentials proposed, and r²SCAN+rVV10, optB88-vdW and RPBE are single points on those structures. optB88-vdW is close kin to rev-vdW-DF2, so their agreement shows little, and RPBE has no dispersion, so it binds large fragments too weakly. A star marks what is adsorbed. Each fragment is alone in its cell on a clean face, where a film that grows is crowded and rough. Energies are electronic, with no zero-point energy unless they say so. The slab is Hf40N40, with its lowest 40 atoms held, in a cell of 1.03 nm² by 25 Å, with a dipole correction. Its k-mesh is 2×2 shifted for structures and 3×3 for energies, which are extrapolated from a Gaussian smearing of 0.2 eV. Each energy had a search for lower electronic states. rev-vdW-DF2's also tested for a magnet, and the other methods have spin only where it found one. Wavenumbers are with the slab held still, so by the reduced mass the stretch of a bond to one of its atoms is too low, by up to about half where that atom is much the lighter. Reactants and products are each at their lowest found, and apart, from runs that aren't among those timed here. For a metal complex that any cycle doses, a whole silane, H2, O2, O3 and N2O, that is only among the forms in which it lands from the gas. Free molecules and solids were relaxed in rev-vdW-DF2 too, in cells and meshes of their own, and each method has one cutoff for them and the slab. Atoms count as bonded within 1.22 times the sum of their covalent radii plus 0.1 Å, and hollows of different stacking aren't told apart.", "search": "The learned potential PET-MAD began 64 scans, and refined the lowest. Another learned potential climbed from 32 copies of the lowest tops. DFT tried 2 of the lowest paths, and a lower one may exist. Moves between sites and conformers are taken to be faster than the step. One calculator jumped between all these structures, which is the likely cause of any warning on its trajectory's energy.", "known_errors": ["Against 15 barriers of small molecules on Ru, Rh, Ir and NiAl, derived from measurements (three are those of functionals that match molecular beams, one of them RPBE), the mean absolute error was 0.41 eV (46% of the mean size) in rev-vdW-DF2, 0.50 (55%) in r²SCAN+rVV10, 0.35 (39%) in optB88-vdW and 0.16 (18%) in RPBE. On average rev-vdW-DF2 put the 7 from the gas 0.56 eV (77%) too low, the 5 splittings on the surface 0.29 eV (31%) too low and the 3 recombinations 0.28 eV (22%) too high. In rev-vdW-DF2, 29 differences between them of over 0.2 eV (0.87 on average) were 58% off, and 86% had the right sign. So rev-vdW-DF2 missed our pass mark (0.2 eV and 25%, with differences under 50% off and 85% right in sign). RPBE met it. Trends between faces are barely tested. No measured case had a halogen, a precursor or a large ligand, or was on Mo or a silicide.", "In all 26 whole reactions that were checked against tabulated enthalpies (of metal halides, carbonyls and RuO₄), all four methods put the way from the gaseous precursor to the film too far uphill, by a mean 1.6 to 1.9 eV a molecule (47% to 57% of the mean size). Their spread doesn't show this error, and how it's shared among the steps is unknown.", "A random 162 steps were searched again on PET-MAD alone, about three times as hard and from another seed. In rev-vdW-DF2 its top was over 0.1 eV lower (about 14% of a typical barrier) in 24, and that much higher in 11. Only 10 of the lower ones were converged saddles that lead to the products, and those were at most 0.5 eV lower.", "As a test of the program alone, VASP made r²SCAN+rVV10 single points on the same structures for 1099 steps of smaller fragments without spin. Its barriers differed from our DFT code's by a mean 0.004 eV (0.6% of their mean size), and by at most 0.03."], "outcome": "The top is a saddle that was converged on DFT's forces, with a negative curvature along its mode. DFT relaxations from its two sides gave the structures before and after it. Those could stop at 0.05 eV/Å, so either may be a shelf and no true minimum. It's the highest point of a path of several stages, not all of which DFT followed. The reactants are still whole on both sides of this saddle, so it only changes how they're bound. A further search went on from there towards the products, and its top lies 0.24 eV lower in rev-vdW-DF2.", "top_above_the_reactants_eV": {"rev-vdW-DF2": 0.81, "r²SCAN+rVV10": 0.84, "optB88-vdW": 0.73, "RPBE": 0.81, "range": "0.11 eV, 14% of their mean size (0.11 eV without RPBE)"}, "top_above_the_free_molecule_eV": {"rev-vdW-DF2": -2.66, "r²SCAN+rVV10": -3.22, "optB88-vdW": -2.94, "RPBE": -0.63, "range": "2.59 eV, 110% of their mean size (0.56 eV without RPBE)", "signs": "agree"}, "reaction_energy_eV": {"rev-vdW-DF2": 0.46, "r²SCAN+rVV10": 0.33, "optB88-vdW": 0.39, "RPBE": 0.44, "range": "0.13 eV, 32% of their mean size (0.13 eV without RPBE)", "signs": "agree"}, "rates": {"about": "By transition-state theory, at kT/h over the highest in free energy of the top and the two sides, with no tunnelling, diffusion or count of equivalent paths. Where two fragments meet, a constant is per site, and is to be multiplied by both coverages. The adsorbate's atoms vibrate harmonically on a rigid slab, with imaginary modes and those under 50 cm⁻¹ raised to that, which understates the entropy of what is loosely bound.", "°C": [200, 300, 400], "forward": {"rev-vdW-DF2_zero_point_change_to_the_top_eV": -0.07, "rev-vdW-DF2_prefactor_over_the_top_at_300_°C_per_s": "1.1e+13", "log10_rate_constant_per_s": {"rev-vdW-DF2": [5.1, 6.5, 7.6], "r²SCAN+rVV10": [4.8, 6.3, 7.3], "optB88-vdW": [5.9, 7.2, 8.1], "RPBE": [5.2, 6.6, 7.6], "range": [1.1, 0.9, 0.8], "range_without_RPBE": [1.1, 0.9, 0.8]}}, "backward": {"rev-vdW-DF2_zero_point_change_to_the_top_eV": 0.0, "rev-vdW-DF2_prefactor_over_the_top_at_300_°C_per_s": "7.8e+11", "log10_rate_constant_per_s": {"rev-vdW-DF2": [8.2, 8.8, 9.3], "r²SCAN+rVV10": [6.5, 7.4, 8.1], "optB88-vdW": [8.3, 8.9, 9.3], "RPBE": [8.0, 8.7, 9.2], "range": [1.8, 1.5, 1.2], "range_without_RPBE": [1.8, 1.5, 1.2]}}, "from_the_gas": {"about": "Of an ideal gas that is trapped at every collision, and then either leaves or takes this step, on 15 sites a nm².", "collisions_per_site_and_s_at_10_Pa": [4300.0, 3900.0, 3600.0], "log10_chance_per_collision": {"rev-vdW-DF2": [0.0, 0.0, 0.0], "r²SCAN+rVV10": [0.0, 0.0, 0.0], "optB88-vdW": [0.0, 0.0, 0.0], "RPBE": [-0.1, -0.6, -1.2], "range": [0.1, 0.6, 1.2], "range_without_RPBE": [0.0, 0.0, 0.0]}}}, "in_rev-vdW-DF2": {"apart": {"HfCpCl3*": "Hf to 4 Hf and 1 N; C to 1 Hf; Cl to 1 Hf (×3)", "HfCl3*": "Hf to 4 Hf and 1 N; Cl to 1 Hf (×3)", "(Cp)*": "C to 1 Hf (×2)"}, "along_the_path": {"before": {"eV_against_the_top_on_the_structures_mesh": -0.19, "parting_Hf1–C2_Å": 2.27, "bonded": "Hf to 4 Hf and 1 N; C to 1 Hf (×2); C to 2 Hf; Cl to 1 Hf (×3)"}, "top": {"eV_against_the_top_on_the_structures_mesh": 0.0, "parting_Hf1–C2_Å": 2.35, "bonded": "Hf to 4 Hf and 1 N; Cl to 1 Hf (×3)"}, "after": {"eV_against_the_top_on_the_structures_mesh": -0.82, "parting_Hf1–C2_Å": 2.49, "bonded": "Hf to 4 Hf and 1 N; C to 1 Hf (×3); Cl to 1 Hf (×3)"}}, "at_the_top": {"bonds_to_the_slab_Å": {"Hf1–N(s)": [2.19], "Hf1–Hf(s)": [3.11, 3.17, 3.2, 3.29], "Cl12–Hf(s)": [2.6], "Cl13–Hf(s)": [2.58], "Cl14–Hf(s)": [2.6]}, "own_bonds_Å": {"Hf1–C2": 2.35, "C2–C4": 1.46, "C4–C6": 1.38, "C6–C8": 1.44, "C2–C10": 1.45, "C8–C10": 1.39, "Hf1–Cl12": 2.52, "Hf1–Cl13": 2.55, "Hf1–Cl14": 2.52}, "bader_charge_e": -1.01, "bader_charges_e": {"Hf1": 1.74, "C2": -0.35, "C4": -0.08, "C6": -0.09, "C8": -0.12, "C10": -0.06, "Cl12": -0.7, "Cl13": -0.7, "Cl14": -0.7}, "work_function_eV": {"clean": 2.87, "with_it": 3.58}, "d_band_centre_of_the_bonded_atoms_when_clean_eV": 1.44, "largest_move_of_a_slab_atom_Å": 0.13, "wavenumbers_cm-1": "52i 29 54 65 98 107 111 125 131 147 151 185 190 201 248 257 264 274 584 593 694 710 743 816 818 856 869 965 972 1030 1057 1100 1216 1288 1371 1399 1470 2901 3025 3046 3136 3141", "structure_Å": "Hf1 0.00 0.00 2.19; C2 -1.77 0.79 3.52; H3 -1.15 0.49 4.39; C4 -2.04 2.20 3.26; H5 -1.33 3.01 3.43; C6 -3.35 2.33 2.83; H7 -3.85 3.27 2.60; C8 -3.96 1.03 2.83; H9 -5.02 0.82 2.64; C10 -3.03 0.10 3.27; H11 -3.21 -0.96 3.44; Cl12 1.24 2.15 2.59; Cl13 2.28 -1.10 2.56; Cl14 -0.90 -2.32 2.57; Hf(s) -1.93 1.00 -0.03; Hf(s) -0.90 -2.08 -0.02; Hf(s) 1.15 2.02 -0.02; Hf(s) 2.20 -1.07 -0.02; N(s) 0.16 -0.05 0.01"}}, "run_times": ["a search for a fragment's poses with the learned potential PET-MAD (94 atoms): 861 s on 16 vCPUs (AMD EPYC).", "a search for a step's saddles with the learned potential PET-MAD, 2 runs (94 atoms): 1,074 to 4,309 s each on 16 vCPUs (AMD EPYC, Intel Xeon).", "rev-vdW-DF2 search for a saddle and its ends in our DFT code, with the learned potential PET-MAD choosing the steps, 2 runs (94 atoms): 979 to 1,646 s each on 16 vCPUs (AMD EPYC, Intel Xeon).", "rev-vdW-DF2 relaxation of a slab in our DFT code (80 atoms): 41 s on 16 vCPUs (AMD EPYC).", "rev-vdW-DF2 single point on a slab in our DFT code, with a search for lower electronic states, 3 runs (80 to 94 atoms): 50 to 641 s each on 16 vCPUs (AMD EPYC, Intel Xeon).", "r²SCAN+rVV10 single point on a slab in our DFT code, with a search for lower electronic states, 2 runs (80 to 94 atoms): 185 to 876 s each on 16 vCPUs (AMD EPYC, Intel Xeon).", "optB88-vdW single point on a slab in our DFT code, with a search for lower electronic states, 2 runs (80 to 94 atoms): 68 to 125 s each on 16 vCPUs (AMD EPYC, Intel Xeon).", "RPBE single point on a slab in our DFT code, with a search for lower electronic states, 2 runs (80 to 94 atoms): 60 to 107 s each on 16 vCPUs (AMD EPYC).", "searches for saddles and their ends with a learned potential, and not DFT (94 atoms): 29 s on one shared H100.", "rev-vdW-DF2 force constants of an adsorbate by finite differences in our DFT code, 3 runs (94 atoms): 627 to 1,356 s each on 16 vCPUs (AMD EPYC, Intel Xeon)."]}